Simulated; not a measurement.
{"formula": "BaIn2GaGe", "space_group": "Imm2", "property": "optical response and colour of a metal", "method": {"name": "r²SCAN", "program": "dft", "known_error": "In our tests on 21 metals, its reflectance near 633 nm missed the measured one by 4 percentage points in the median, but by 19 to 28 in copper, TiN and AuAl₂, and in an earlier test by 38 in VN."}, "notes": ["The spectrum is that of independent particles, without local fields or spin–orbit coupling. The free electrons' damping isn't calculated, but taken as 0.1 eV. The transitions between bands are smeared by 0.1 eV, and their lifetimes, which would smooth peaks and dips, are left out.", "A reflectance is a flat surface's at normal incidence, and the colour is that of its mirror reflection in daylight. They and ε are means over polarisations. The film is free-standing and has that mean ε, and the sunlight is AM1.5G. The sphere is far smaller than the wavelength, and a value for a range is a mean over photon energy. The dip is the lowest clear local minimum from 390 to 750 nm, and its place is only rough.", "The lowest plasmon is taken as the first energy at which ε₁ rises through zero with an ε₂ under 2, or under 5 if that zero is sharp. The strongest peak of energy loss can lie far higher. Over 8 eV ε₁ often grazes zero, so the plasmon can be many eV wide, and another zero could have counted. Its energy hasn't been tested against measurement."], "values": {"unscreened_plasma_energy_of_free_electrons_eV": 4.24, "least_unscreened_plasma_energy_over_polarisations_eV": 1.72, "polarisation_of_plasmon_and_onset": "along b", "lowest_plasmon_eV": 11.33, "interband_onset_eV": null, "reflectance_percent": {"450 nm": 63, "550 nm": 58, "633 nm": 60, "650 nm": 60}, "permittivity_at_633_nm": {"ε1": -0.01, "ε2": 25}, "dip_in_reflectance": {"wavelength_nm": 550, "reflectance_percent": 58}, "interband_ε2": {"0.5 eV": 38, "0.75 eV": 41, "1 eV": 33, "1.25 eV": 29, "1.5 eV": 27, "2 eV": 25, "3 eV": 15, "5 eV": 5.0}, "plasmonic_quality_−ε1/ε2_at_633_nm": 0.0, "colour_CIELAB": {"L*": 81, "a*": 1, "b*": -3, "C*": 3}, "sunlight_absorbed_by_an_opaque_piece_percent": 38, "daylight_through_a_10_nm_film_percent": 17, "width_of_hyperbolic_range_eV": 0.0, "absorption_of_a_small_sphere_in_water_um2_per_um3": {"400 to 700 nm": 12, "700 to 1350 nm": 3.9}, "mean_interband_ε2_from_800_to_2500_nm": 34}, "structure": {"cell": {"a": 4.826, "b": 5.07, "c": 10.973}, "sites": [["Ba", "2a", 0, 0, 0], ["In", "2a", 0, 0, 0.3693], ["In", "2b", 0, 0.5, 0.2424], ["Ga", "2b", 0, 0.5, 0.732], ["Ge", "2a", 0, 0, 0.6167]], "relaxed_in": "r²SCAN", "starting_structure": "a calculated one from the Alexandria database"}, "ground_state": {"method": "r²SCAN", "program": "dft", "energy_above_hull_meV_per_atom": 84, "magnetic_order": "none"}, "notes_on_the_results": {"notes": ["The free electrons' plasma energy is 4.24 eV (4.4 along a, 5.6 along b and 1.7 along c). The plasmon is given for light polarised along b, where the crystal conducts best. With the transitions between bands, the lowest plasmon lies at 11.33 eV, where that polarisation's ε₁ rises through zero and ε₂, with the free electrons' part, is 0.29.", "Up to 8 eV, the mean ε₂ of the transitions between bands has a local peak of 42 at 0.7 eV. For light polarised along b, the ε₂ of the transitions between bands is already over 1 at 0.3 eV, the lowest energy that is looked at, so no onset is given. A clear window, in which it stays under 1 just above the plasmon, is looked for only where the plasmon lies under 5 eV.", "At 633 nm, by axis, ε is −2.3 + 22i along a, −9.2 + 22i along b and 12 + 32i along c. Depending on the polarisation, it reflects 57% along a, 64% along b and 57% along c, a contrast of 7 points.", "The absorption of a small sphere of it in water has no strong, clear peak between 0.5 and 5 eV, but rises to 97 μm² per μm³ by 5 eV. The sphere's plasmon needs ε₁ near −3.5 and a small ε₂.", "From 0.3 eV, the lowest energy that is looked at, to 2.34 eV, ε₁ is negative for one polarisation and positive for another. But to count as hyperbolic it has to be larger in size than ε₂ in both, and no such range is 0.05 eV wide. Within that stretch it comes nearest at 0.50 eV, where ε is −27 + 55i along a, −76 + 77i along b and 23 + 23i along c."]}, "run_times": {"this_property": ["r²SCAN single point with independent-particle optics (5 atoms, 432 k-points, 76 bands, k·p interpolation between the k-points): 85 s on 4 vCPUs (AMD EPYC)."]}}